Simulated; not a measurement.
{"formula": "CsCdAsBr6", "space_group": "P312", "property": "electric field gradients and quadrupole couplings", "method": {"name": "r²SCAN+rVV10", "program": "dft", "known_error": "In our tests on 74 crystals, 83 quadrupole couplings of various elements lay typically 10% from the measured ones, and within 25% four times in five, though small ones can be far off."}, "notes": ["The gradients are for atoms at rest. Vzz is the tensor's principal value of largest size. A coupling is the size of eQVzz/h, for the isotope's tabulated quadrupole moment Q (Stone, IAEA, INDC(NDS)-0833, 2021).", "The remaining notes are on the crystal's structure and ground state.", "The gap of a halide in r²SCAN+rVV10 is typically 25 to 35% too narrow, by our tests."], "caution": "Some of these results are doubtful; see the notes after them.", "structure": {"cell": {"a": 6.947, "c": 8.138}, "sites": [["Cs", "1a", 0, 0, 0], ["Cd", "1d", "1/3", "2/3", 0.5], ["As", "1f", "2/3", "1/3", 0.5], ["Br", "6l", 0.3693, 0.0117, 0.6917]], "relaxed_in": "r²SCAN+rVV10", "starting_structure": "a calculated one from the Alexandria database"}, "values": {"sites": {"Cs": {"Vzz_1e21_V_per_m2": -6.09, "asymmetry": 0.0, "isotope": "133Cs", "quadrupole_coupling_size_MHz": 0.505, "highest_NQR_line_MHz": 0.108}, "Cd": {"Vzz_1e21_V_per_m2": 0.56, "asymmetry": 0.0}, "As": {"Vzz_1e21_V_per_m2": 0.032, "asymmetry": 0.0, "isotope": "75As", "quadrupole_coupling_size_MHz": 0.239, "highest_NQR_line_MHz": 0.12}, "Br": {"Vzz_1e21_V_per_m2": 24.7, "asymmetry": 0.94, "Vzz_axis": "towards a neighbouring As", "isotope": "79Br", "quadrupole_coupling_size_MHz": 184, "highest_NQR_line_MHz": 105}}}, "ground_state": {"method": "r²SCAN+rVV10", "program": "dft", "energy_above_hull_meV_per_atom": 82, "magnetic_order": "none"}, "notes_on_the_results": {"notes": ["By Löwdin's projections, Br's p orbital along the axis of Vzz holds 1.62 electrons, and the two across it 1.89 each on average. These counts move charge from anions to cations, so they compare only between sites with like neighbours, and to about 0.03 electron. In our tests such counts followed large changes of a gradient, but not always those of about 10%.", "Where the asymmetry is near 1, Vzz's sign and axis say little."]}, "run_times": {"this_property": ["r²SCAN+rVV10 single point with electric field gradients (9 atoms, 150 k-points): 35 s on 4 vCPUs (Intel Xeon).", "r²SCAN+rVV10 single point (9 atoms, 150 k-points): 35 s on 4 vCPUs (Intel Xeon).", "Together these used 4.7 vCPU-minutes."]}}